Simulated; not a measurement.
{"formula": "C12H16N2O3", "space_group": "P-1", "property": "spin–orbit splittings at the band edges", "method": {"name": "r²SCAN with spin–orbit coupling", "program": "dft", "known_error": "In our tests on 11 semiconductors with no atom heavier than tellurium, r²SCAN's split-off energies were typically 5% under the measured ones (in Carrier and Wei, arXiv:cond-mat/0403409), while its gaps are usually too narrow, and its spin splittings have had only one test against measurement (Sakano et al., arXiv:1205.3005)."}, "notes": ["The bands, and so the gap, were made self-consistent with spin–orbit coupling, with no atom moved.", "The crystal has an inversion, which with time reversal keeps every level twofold, so no band's spins are split.", "Coordinates of k are in the reciprocal axes of the conventional cell.", "The remaining notes are on the crystal's structure and ground state.", "In a crystal of molecules, the gap in r²SCAN+rVV10 was typically 35 to 45% narrower than by G₀W₀ in our tests."], "structure": {"cell": {"a": 5.313, "b": 9.502, "c": 12.146, "alpha": 72.63, "beta": 79.25, "gamma": 76.16}, "sites": [["C", "2i", -0.0094, 0.2006, 0.0577], ["C", "2i", 0.0395, 0.2029, 0.941], ["C", "2i", 0.0495, 0.2771, 0.2284], ["C", "2i", 0.1228, 0.4039, 0.3649], ["C", "2i", 0.1079, 0.8033, 0.3323], ["C", "2i", 0.1224, 0.2784, 0.1018], ["C", "2i", 0.2198, 0.2838, 0.8667], ["C", "2i", 0.2528, 0.8808, 0.3866], ["C", "2i", 0.3042, 0.3578, 0.0277], ["C", "2i", 0.2906, 0.0334, 0.3082], ["C", "2i", 0.3526, 0.3607, 0.9105], ["C", "2i", 0.4548, 0.1072, 0.3542], ["H", "2i", 0.0656, 0.8578, 0.0916], ["H", "2i", 0.0625, 0.1191, 0.7039], ["H", "2i", 0.1529, 0.8605, 0.8848], ["H", "2i", 0.1462, 0.6569, 0.7588], ["H", "2i", 0.0413, 0.7074, 0.3959], ["H", "2i", 0.1478, 0.895, 0.4705], ["H", "2i", 0.2338, 0.7629, 0.2616], ["H", "2i", 0.242, 0.4679, 0.4886], ["H", "2i", 0.2546, 0.2887, 0.7749], ["H", "2i", 0.4081, 0.4168, 0.0623], ["H", "2i", 0.3434, 0.9524, 0.6434], ["H", "2i", 0.3801, 0.0238, 0.2206], ["H", "2i", 0.3676, 0.1202, 0.4407], ["H", "2i", 0.445, 0.8111, 0.4044], ["H", "2i", 0.4959, 0.4226, 0.8534], ["H", "2i", 0.4967, 0.394, 0.3941], ["O", "2i", 0.0367, 0.1288, 0.3001], ["O", "2i", 0.1157, 0.5536, 0.6114], ["O", "2i", 0.4726, 0.2542, 0.2763], ["N", "2i", 0.2185, 0.3432, 0.27], ["N", "2i", 0.3039, 0.4164, 0.4228]], "relaxed_in": "r²SCAN+rVV10", "starting_structure": "a measured one from the Crystallography Open Database"}, "values": {"r²SCAN_gap_without_the_coupling_eV": 4.65, "r²SCAN_gap_with_the_coupling_eV": 4.65, "valence_top_at": "zone-boundary point k = (0.5, 0, 0.5)", "conduction_bottom_at": "zone-boundary point k = (0, 0.5, 0.5)", "valence_spin_splitting_meV": 0, "valence_spin_splitting_coefficient_α_eV_Å": 0, "conduction_spin_splitting_meV": 0, "conduction_spin_splitting_coefficient_α_eV_Å": 0}, "ground_state": {"method": "r²SCAN+rVV10", "program": "dft", "energy_above_hull_meV_per_atom": 212, "magnetic_order": "none"}, "notes_on_the_results": {"notes": ["Without the coupling, neither edge is a threefold level that lies clear of the other bands, so no split-off energy is given.", "The remaining notes are on the crystal's structure and ground state.", "Its volume ends 8% smaller than in the measured structure from which it began. The calculation leaves out thermal and zero-point expansion."]}, "run_times": {"this_property": ["r²SCAN single point, 2 runs (66 atoms): 14 s (24 k-points) and 33 s (80 k-points) on 16 vCPUs (Intel Xeon).", "r²SCAN single point with band energies, 2 runs (66 atoms, 24 k-points): 13 s (bands at 59 k-points) and 43 s (bands at 81 k-points) on 16 vCPUs.", "r²SCAN+SOC single point with band energies (66 atoms, 24 k-points, with a search for the band edges over many further k-points): 44 s on 16 vCPUs (Intel Xeon).", "Together these used 39 vCPU-minutes."]}}